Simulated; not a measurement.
{"formula": "UZr2S6", "space_group": "P-31m", "property": "one free layer's structure and bands, and the energy to peel it off the crystal", "method": {"name": "r²SCAN+rVV10, with HSE06 for the gap that is marked so", "program": "dft", "known_error": "Layers with moments or a Hubbard U are all but untested against measurement, and in our tests of r²SCAN+rVV10 on others its exfoliation energies lay within the wide scatter of measurements for three crystals and 35% under the one measurement for a fourth, the gaps of 11 monolayers were on average a fifth narrower than tunnelling spectra give on a substrate (which itself narrows them), and the ionisation energies of three dichalcogenides were within 0.15 eV of the usual values on a substrate, so that with the narrow gaps their affinities came out 0.4 to 0.6 eV too large, while wide-gap BN's ionisation energy was 1.5 eV too small. Those tests were all without HSE06."}, "notes": ["The gap is called direct or indirect in the zone of the layer's magnetic cell.", "Here k is in the reciprocal vectors of the layer's cell.", "The f electrons may fill other orbitals in each run in HSE06 or with spin–orbit coupling, which isn't checked, so those gaps are less sure.", "The layer's other figures leave out spin–orbit coupling.", "The free layer keeps the order of spins that it has within the crystal, and no other was tried.", "With f moments and little or no gap, the free layer can settle with other f orbitals filled than the crystal has, which isn't checked directly, and which probably made an exfoliation energy about 75% too large in one test.", "The crystal's spins or orbitals distort it. The bulk structure given here averages that out, but the layer keeps it, and its strain and contacts are counted from the distorted crystal.", "The shortest contact between the crystal's layers is S–S.", "The layer was relaxed with about 14 Å of vacuum between its images, keeping its symmetry, and wasn't tested for distortions or unstable vibrations. Its cell is converged to about 0.3% by its stress, with any steps made between relaxations in fixed cells.", "The space group and the ground state are the bulk crystal's, as are the sizes of the errors in the later notes, though their warnings about the method hold for the layer too.", "The remaining notes are on the crystal's structure and ground state.", "A partly filled 5f shell has several states in r²SCAN, and a calculation can end in one that is up to 0.1 eV per atom above the lowest, with another gap and another ranking of the magnetic orders.", "The ground state's moments on uranium are the spins alone, without the orbital moments that spin–orbit coupling brings. The real moments on uranium, and their order, may be quite different, or they may vanish.", "r²SCAN puts the filled 5f levels of uranium too high and the empty ones too low, so the real gap may be much wider than r²SCAN's.", "r²SCAN+rVV10 can choose the wrong magnetic order, or give one to a crystal that really has none."], "caution": "Some of these results are doubtful; see the notes after them.", "values": {"exfoliation_energy_meV_per_Å2": 16.8, "exfoliation_energy_meV_per_atom": 70, "layer_band_gap_eV": 0.32, "layer_gap_is_direct": null, "layer_least_direct_gap_eV": 0.33, "layer_least_direct_gap_at": "Γ", "layer_band_gap_hse06_eV": 1.77, "layer_band_gap_with_spin_orbit_eV": 0.29, "layer_ionisation_energy_eV": 5.46, "layer_electron_affinity_eV": 5.14, "layer_magnetic_order": "antiferromagnetic", "layer_thickness_between_outermost_nuclei_Å": 2.84, "layer_strain_when_freed_percent": 0.0, "layer_spacing_in_the_crystal_Å": 5.83, "shortest_contact_between_layers_Å": 3.61}, "structure": {"free_layer": {"layer_group_in_its_standard_setting": "c2/m11", "cell": {"a": 6.566, "b": 11.457, "gamma": 90.0}, "columns": ["element", "x", "y", "height_Å", "moment_within_its_sphere_μB"], "atoms": [["U", 0.0, 0.5, 0.0, 1.78], ["U", 0.5, 0.0, 0.0, -1.78], ["Zr", 0.0, 0.1695, 0.0, 0.02], ["Zr", 0.0, 0.8305, 0.0, 0.02], ["Zr", 0.5, 0.3305, 0.0, -0.02], ["Zr", 0.5, 0.6695, 0.0, -0.02], ["S", 0.1726, 0.3266, -1.421, -0.03], ["S", 0.1726, 0.6734, -1.421, -0.03], ["S", 0.6726, 0.1734, -1.421, 0.03], ["S", 0.6726, 0.8266, -1.421, 0.03], ["S", 0.1547, 0.0, -1.398, 0.03], ["S", 0.6547, 0.5, -1.398, -0.03], ["S", 0.3453, 0.5, 1.398, -0.03], ["S", 0.8453, 0.0, 1.398, 0.03], ["S", 0.3274, 0.1734, 1.421, 0.03], ["S", 0.3274, 0.8266, 1.421, 0.03], ["S", 0.8274, 0.3266, 1.421, -0.03], ["S", 0.8274, 0.6734, 1.421, -0.03]], "relaxed_in": "r²SCAN+rVV10"}, "bulk_crystal": {"cell": {"a": 6.59, "c": 5.827}, "sites": [["U", "1a", 0, 0, 0], ["Zr", "2c", "1/3", "2/3", 0], ["S", "6k", 0.3461, 0, 0.2425]], "relaxed_in": "r²SCAN+rVV10", "starting_structure": "a calculated one from the Alexandria database"}}, "ground_state": {"method": "r²SCAN+rVV10", "program": "dft", "energy_above_hull_meV_per_atom": 50, "magnetic_order": "antiferromagnetic"}, "notes_on_the_results": {"notes": ["The layer's gap comes out indirect, with its valence top at Γ and its conduction bottom at a point near k = (0.17, 0.08), but by under 0.1 eV, too little for the method to settle.", "In HSE06, by the DFT code, at the same positions and without spin–orbit coupling, the layer's gap is 1.77 eV. The crystal's gap in HSE06 is 1.68 eV.", "In the DFT code's r²SCAN+rVV10, the layer's gap is 0.29 eV with spin–orbit coupling and 0.32 eV without. The gaps alone don't show whether it has inverted the bands. The run with the coupling was started with the spins along the layer's normal.", "The cell given is the layer's magnetic one, with 2 times the area of its chemical cell.", "The remaining notes are on the crystal's structure and ground state.", "In its magnetic order, a distortion strains the crystal by up to 0.4% and shifts atoms by up to 0.03 Å, which is averaged out in the structure that is given."]}, "run_times": {"this_property": ["r²SCAN+rVV10 single point, 9 runs (18 atoms, spin-polarised): from 20 s (15 k-points, cell with vacuum) to 47 s (105 k-points) on 16 vCPUs (Intel Xeon), summing to 5.7 min.", "r²SCAN+rVV10 relaxation in a fixed cell, 3 runs (18 atoms, 15 k-points, spin-polarised, cell with vacuum): from 17 s (2 steps) to 37 s (6 steps) on 16 vCPUs (Intel Xeon), summing to 76 s.", "r²SCAN+rVV10 single point with band energies, 5 runs (18 atoms, spin-polarised, cell with vacuum): from 28 s (15 k-points, bands at 27 k-points) to 1.8 min (15 k-points, bands at 54 k-points) on 16 vCPUs, summing to 5.0 min.", "HSE06 single point with band energies, 2 runs (18 atoms, 4 k-points, bands at 2 k-points, spin-polarised, cell with vacuum): 14 to 24 min each on 32 vCPUs (Intel Xeon).", "HSE06 single point with band energies, 2 runs (18 atoms, 18 k-points, bands at 1 k-point, spin-polarised): 10 to 18 min each on 16 vCPUs (Intel Xeon).", "PBEsol+U single point, 4 runs (18 atoms, spin-polarised): from 24 s (12 k-points) to 1.8 min (4 k-points, cell with vacuum) on 4 vCPUs (Intel Xeon), summing to 3.8 min.", "PBEsol+U single point (18 atoms, 12 k-points, spin-polarised): 62 s on 16 vCPUs (Intel Xeon).", "PBEsol+U search for the lowest filling of the orbitals, 2 runs (18 atoms, spin-polarised, light settings): 4.2 min (12 k-points) and 11 min (4 k-points, cell with vacuum) on 4 vCPUs (Intel Xeon).", "r²SCAN+rVV10+SOC single point with band energies, 2 runs (18 atoms, 12 k-points, cell with vacuum): 68 s (bands at 13 k-points) and 2.2 min (with a search for the band edges over many further k-points) on 16 vCPUs (Intel Xeon).", "Together these used 33 vCPU-hours."]}}